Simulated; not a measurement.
{"formula": "Hf4NbIr3", "space_group": "I4/mmm", "property": "orbital make-up of the electronic states", "method": {"name": "r²SCAN, with Löwdin's projections of the states", "program": "our DFT code", "known_error": "In our tests on 61 crystals, our DFT code and VASP agreed within 0.05 eV on a centre and 1 point on a share nine times in ten, but another choice of orbitals often changes a share by 10 to 60% of itself, and typically moves a centre by 0.1 eV, or by 0.3 for an early metal's d and 0.7 for a metal's p."}, "notes": ["Our DFT code projects the states on free atoms' orbitals, made orthogonal by Löwdin's method, and our own script averages over energy, so counts and shares are approximate.", "A shell's centre is the mean energy of the middle 80% of its filled states, over all its element's atoms, and its marks are the means around their 10% and 90% points. Its count includes its share of the bonds, so a formally empty shell has one too.", "Energies are from the Fermi level, and states are counted down to −12 eV, or −17 for Hf 5d and Nb 4d. A shell may have gaps between its marks, so its centre is a mean and needn't be a level. Weight in a distant band can pull a mark far out, and the centre too.", "Densities of states are of both spins, and are converged to about 5%, except beside narrow peaks and in dips. Those at the Fermi level are averaged over about 0.1 eV, so beside a steep edge they take in its tail.", "The rest of the states lies in shells that aren't named, such as most elements' outer s, or in no orbital, as between the atoms. Most metals' empty p shells aren't projected on, so their neighbours' counts and shares take in part of that weight.", "These states are calculated without spin–orbit coupling, which would split Hf 5d and Ir 5d."], "structure": {"cell": {"a": 4.668, "c": 12.96}, "sites": [["Hf", "8g", 0, 0.5, 0.1253], ["Nb", "2a", 0, 0, 0], ["Ir", "2b", 0, 0, 0.5], ["Ir", "4e", 0, 0, 0.2522]], "relaxed_in": "r²SCAN", "starting_structure": "a calculated one from the Alexandria database"}, "values": {"filled_shells": {"Hf 5d": {"electrons_per_atom": 2.9, "centre_eV": -2.81, "lower_mark_eV": -5.1, "upper_mark_eV": -0.6}, "Nb 4d": {"electrons_per_atom": 4.7, "centre_eV": -1.34, "lower_mark_eV": -4.2, "upper_mark_eV": -0.2}, "Ir 5d": {"electrons_per_atom": 7.9, "centre_eV": -3.39, "lower_mark_eV": -4.8, "upper_mark_eV": -1.6}}, "states_at_the_fermi_level_per_eV_per_atom": 0.42, "mean_states_per_eV_per_atom_in_ranges_from_the_fermi_level": {"−1.5 to 0 eV": 0.79, "−0.3 to 0 eV": 0.71, "0 to 0.3 eV": 0.33, "0 to 1.5 eV": 0.64}, "shares_at_the_fermi_level_percent": {"Nb 4d": 34, "Hf 5d": 29, "Ir 5d": 24, "the rest": 13}, "states_at_the_fermi_level_per_eV_per_atom_of_its_element": {"Hf 5d": 0.24, "Nb 4d": 1.13, "Ir 5d": 0.27}}, "ground_state": {"method": "r²SCAN", "program": "our DFT code", "energy_above_hull_meV_per_atom": 40, "magnetic_order": "none"}, "notes_on_the_results": {"notes": ["Within 1.5 eV of the Fermi level the density of states, per eV and atom and averaged over about 0.1 eV, is highest (1.23) at −0.60 eV. It stays above half of that from −1.03 to −0.12 eV. Within 1.5 eV of the Fermi level it is lowest (0.32) at +0.15 eV."]}, "run_times": {"this_property": ["Our DFT code, r²SCAN single point with density of states (8 atoms, 8×8×8 k-mesh, 15×15×15 k-mesh for the density of states): 25 s on 16 vCPUs (AMD EPYC)."]}}